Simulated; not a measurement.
{"formula": "Y3CoGa3Si2", "space_group": "P-62m", "property": "plasma frequency and Fermi velocity", "method": {"name": "r²SCAN", "program": "The DFT code and BoltzTraP2 26.3.1", "known_error": "In our tests on 28 metals, its plasma frequencies missed the measured ones by 13% in the median and were mostly too high, most of all in the magnets Fe and FeSn, at 1.7 and 2.6 times the measured."}, "notes": ["BoltzTraP2 interpolated the bands from 360 irreducible k-points. The sums over the Fermi surface are at 300 K, without spin–orbit coupling. The plasma frequency is Drude's, unscreened. All electrons are taken to have one mean free path λ, which isn't calculated. Correlations that make electrons heavier are left out.", "These are the figures of the magnetic order that is given, and can change much with that order.", "The remaining notes are on the crystal's structure and ground state.", "r²SCAN puts the magnetic metals Cr, Fe and Co too low in energy beside many of their compounds, so one that has been made can seem unstable, most of all where that element is among its competing phases."], "caution": "The crystal's structure or ground state is in some doubt; see the notes after the results.", "values": {"plasma_frequency_eV": 2.81, "rms_fermi_velocity_1e5_m_per_s": 4.98, "resistivity_times_mean_free_path_1e-16_ohm_m2": 32.5, "lowest_plasma_frequency_eV": 2.7, "highest_plasma_frequency_eV": 3.02, "resistivity_times_mean_free_path_along_best_axis_1e-16_ohm_m2": 26.9, "resistivity_times_mean_free_path_along_worst_axis_1e-16_ohm_m2": 36.2}, "structure": {"cell": {"a": 6.847, "c": 4.125}, "sites": [["Y", "3f", 0.4016, 0, 0], ["Co", "1a", 0, 0, 0], ["Ga", "3g", 0.7675, 0, 0.5], ["Si", "2d", "1/3", "2/3", 0.5]], "relaxed_in": "r²SCAN", "starting_structure": "a calculated one from the Alexandria database"}, "ground_state": {"method": "r²SCAN", "program": "dft", "energy_above_hull_meV_per_atom": 110, "magnetic_order": "antiferromagnetic"}, "notes_on_the_results": {"notes": ["The plasma frequency is 2.70 eV in the ab plane and 3.02 along c, with a root mean square of 2.81. On their own k-mesh, these sums have 0.23 states per eV and atom at the Fermi level.", "The resistivity times λ is 36.2 × 10⁻¹⁶ Ω m² in the ab plane and 26.9 along c, with a harmonic mean of 32.5.", "The remaining notes are on the crystal's structure and ground state.", "Only some starts reach its moments, and DFT often gives such a metal moments that the real one lacks, so this one's may not be real."]}, "run_times": {"this_property": ["r²SCAN single point with band energies, 7 runs (18 atoms, 384 k-points, spin-polarised): from 41 s (bands at 70 k-points) to 2.0 min (bands at 320 k-points) on 16 vCPUs (AMD EPYC), summing to 10 min.", "BoltzTraP2, band interpolation and Boltzmann transport, 4 runs (18 atoms): from 3 s (16 bands, 32 irreducible k-points) to 6 s (18 bands, 360 irreducible k-points) on 4 vCPUs (AMD EPYC), summing to 18 s.", "Together these used 2.7 vCPU-hours."]}}